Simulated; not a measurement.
{"formula": "Rh3Zn2Ge", "space_group": "Cmmm", "property": "plasma frequency and Fermi velocity", "method": {"name": "r²SCAN", "program": "The DFT code and BoltzTraP2 26.3.1", "known_error": "In our tests on 28 metals, its plasma frequencies missed the measured ones by 13% in the median and were mostly too high, most of all in the magnets Fe and FeSn, at 1.7 and 2.6 times the measured."}, "notes": ["BoltzTraP2 interpolated the bands from 228 irreducible k-points. The sums over the Fermi surface are at 300 K, without spin–orbit coupling. The plasma frequency is Drude's, unscreened. All electrons are taken to have one mean free path λ, which isn't calculated. Correlations that make electrons heavier are left out."], "values": {"plasma_frequency_eV": 4.77, "rms_fermi_velocity_1e5_m_per_s": 6.98, "resistivity_times_mean_free_path_1e-16_ohm_m2": 17.6, "lowest_plasma_frequency_eV": 4.58, "highest_plasma_frequency_eV": 4.9, "resistivity_times_mean_free_path_along_best_axis_1e-16_ohm_m2": 16.5, "resistivity_times_mean_free_path_along_worst_axis_1e-16_ohm_m2": 19.5}, "structure": {"cell": {"a": 4.222, "b": 12.686, "c": 5.994}, "sites": [["Rh", "4k", 0, 0, 0.253], ["Rh", "8n", 0, 0.3296, 0.2609], ["Zn", "2b", 0.5, 0, 0], ["Zn", "2c", 0.5, 0, 0.5], ["Zn", "4i", 0, 0.1666, 0], ["Ge", "4j", 0, 0.1601, 0.5]], "relaxed_in": "r²SCAN", "starting_structure": "a calculated one from the Alexandria database"}, "ground_state": {"method": "r²SCAN", "program": "dft", "energy_above_hull_meV_per_atom": 18, "magnetic_order": "none"}, "notes_on_the_results": {"notes": ["The plasma frequency is 4.90 eV along c, 4.81 along a and 4.58 along b, with a root mean square of 4.77. On their own k-mesh, these sums have 0.24 states per eV and atom at the Fermi level.", "The resistivity times λ is 16.5 × 10⁻¹⁶ Ω m² along c, 17.1 along a and 19.5 along b, with a harmonic mean of 17.6.", "The remaining notes are on the crystal's structure and ground state.", "The crystal lies 18 meV per atom above another structure of this formula, one built by analogy with a form of Mg₂Rh₃Ge, in space group P-3m1."]}, "run_times": {"this_property": ["r²SCAN single point with band energies, 3 runs (12 atoms, 270 k-points): from 12 s (bands at 228 k-points) to 25 s (bands at 320 k-points) on 16 vCPUs (Intel Xeon), summing to 57 s.", "BoltzTraP2, band interpolation and Boltzmann transport, 2 runs (12 atoms, 6 bands): 11 s (99 irreducible k-points) and 11 s (228 irreducible k-points) on 4 vCPUs (AMD EPYC).", "Together these used 17 vCPU-minutes."]}}